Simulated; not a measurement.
{"formula": "NpO2(NO3)2·3H2O", "space_group": "P-1", "property": "magnetic ground state among collinear orders", "method": {"name": "r²SCAN+rVV10", "program": "dft", "known_error": "On compounds of Ce, Yb and the actinides in our tests, it told rightly whether a magnet has a net moment or is an antiferromagnet in 29 of 41, and gave moments to 30 of 43 that have no magnetic order."}, "notes": ["The moments are spins alone, and a site's is that within a sphere whose radius is about 0.4 of its atom's shortest bond.", "A label such as Np1 counts that element's sites, in the structure's order.", "The values with spin–orbit coupling rest on a further run, with no atom moved and the spins started along c. All the others leave it out. A small change in an actinide's spin doesn't show that the coupling matters little.", "A partly filled 5f shell has several states in r²SCAN, and a calculation can end in one that is up to 0.1 eV per atom above the lowest, with another gap and another ranking of the magnetic orders.", "The moments on neptunium are the spins alone, without the orbital moment, which opposes the spin and is usually as large or larger. The real moments on neptunium, and their order, may be quite different, or they may vanish.", "r²SCAN puts the filled 5f levels of neptunium too high and the empty ones too low, so the real gap may be much wider than r²SCAN's, as it was by 1.5 to 2 eV in our tests of three dioxides.", "With spin–orbit coupling a gap in r²SCAN+rVV10 is usually too narrow, so it needn't be nearer the real one than the gap without."], "caution": "Some of these results are doubtful; see the notes after them.", "structure": {"cell": {"a": 6.855, "b": 6.982, "c": 9.605, "alpha": 83.02, "beta": 83.41, "gamma": 65.01}, "sites": [["Np", "1a", 0, 0, 0], ["Np", "1g", 0, 0.5, 0.5], ["N", "2i", 0.2598, 0.2262, 0.0483], ["N", "2i", 0.3307, 0.1139, 0.3907], ["H", "2i", 0.2023, 0.8188, 0.4483], ["H", "2i", 0.2903, 0.7413, 0.7698], ["H", "2i", 0.3013, 0.9619, 0.7397], ["H", "2i", 0.3473, 0.3938, 0.7732], ["H", "2i", 0.3693, 0.6169, 0.3743], ["H", "2i", 0.4734, 0.5862, 0.154], ["O", "2i", 0.097, 0.407, 0.6678], ["O", "2i", 0.1126, 0.2113, 0.1368], ["O", "2i", 0.1526, 0.116, 0.4465], ["O", "2i", 0.1851, 0.7691, 0.085], ["O", "2i", 0.2043, 0.8954, 0.7759], ["O", "2i", 0.2486, 0.6668, 0.4472], ["O", "2i", 0.2819, 0.14, 0.9344], ["O", "2i", 0.3552, 0.2831, 0.3912], ["O", "2i", 0.3706, 0.3138, 0.0705], ["O", "2i", 0.4373, 0.471, 0.7666], ["O", "2i", 0.471, 0.957, 0.3405]], "relaxed_in": "r²SCAN+rVV10", "starting_structure": "a calculated one from the Open Quantum Materials Database"}, "values": {"magnetic_order": "ferromagnetic", "kind_of_order_is_decided_in_this_method": false, "net_moment_μB_per_formula_unit": 1.0, "magnetisation_T": 0.057, "site_moments_μB": {"Np1": 0.79, "Np2": 0.79, "O1": -0.06, "O4": -0.04}, "with_spin_orbit": {"sizes_of_spin_moments_μB": {"Np": 0.73}, "net_spin_moment_μB_per_formula_unit": 0.93}, "without_it_on_the_same_k_points": {"sizes_of_spin_moments_μB": {"Np": 0.79}, "net_spin_moment_μB_per_formula_unit": 1.0}, "list_of_orders": [{"order": "spins opposed in half of the Np1–Np2 pairs at 5.58 Å, half at 6.27 Å and all of the Np1–Np1 pairs at 6.85 Å", "energy_meV_per_magnetic_atom": -0.1}, {"order": "spins opposed in half of the Np1–Np2 pairs at 5.58 Å, half at 6.27 Å and none of the Np1–Np1 pairs at 6.85 Å", "energy_meV_per_magnetic_atom": -0.1}, {"order": "spins opposed in all of the Np1–Np2 pairs at 5.58 Å, all at 6.27 Å and all of the Np1–Np1 pairs at 6.85 Å", "energy_meV_per_magnetic_atom": -0.1}, {"order": "parallel spins", "energy_meV_per_magnetic_atom": 0}]}, "ground_state": {"method": "r²SCAN+rVV10", "program": "dft", "energy_above_hull_meV_per_atom": 0}, "notes_on_the_results": {"notes": ["By their coarse meshes of k-points, the list's energies can be several meV off.", "The lowest orders that were compared lie within 1 meV per magnetic atom of each other, so in this method the crystal would order only below about 10 K, if at all, unless other pairs of spins couple more strongly.", "The magnetic order is undecided, since the lowest states are too close to rank with confidence. One of them has opposed spins and no net moment, and the values are for another.", "This is the lowest state found from 13 collinear starts. The list's distances and energies, per Np, are from rougher runs with fewer k-points, on the structure relaxed from parallel spins. With the full k-points, and relaxed only where that promised a gain, the best other state (spins opposed in all of the Np1–Np2 pairs at 5.58 Å, all at 6.27 Å and none of Np1–Np1 at 6.85 Å) lies within 0.1 meV per Np of it. The list leaves out further states, from −0.1 up."]}}